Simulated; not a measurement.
{"formula": "InCrCl3", "space_group": "Pm-3m", "property": "relaxed structure and formation energy", "method": {"name": "r²SCAN+U (U = 1 eV on Cr)", "program": "dft", "known_error": "On oxides and halides with a U in our tests, it missed measured formation enthalpies by 0.03 eV per atom and volumes by 1% on average. Its competing phases and elements may have used any of our builds. Put on one zero, their energies agreed within 0.13 meV per atom in nine of ten, but about one magnetic run in fifty ended in another state."}, "notes": ["A learned potential took the relaxation's first steps, and DFT finished it. No distortion of lower symmetry was looked for, except any that an order of spins or orbitals brings, so the crystal may be unstable against one.", "The hull is built from a list of measured and predicted phases of these elements, in the same method. Most of those were relaxed by a learned potential and then loosely by DFT, which in a few left the potential's cell as it was.", "The energies of the metals with a U, and of O₂, F₂ and Cl₂, each have a shift that is fitted to measured formation enthalpies.", "The states at the Fermi level are averaged over about 0.1 eV.", "The formation energy is relative to tetragonal In, Cr's fitted energy and Cl₂'s fitted energy.", "Our list of phases has no other structure of this formula, so none was compared.", "r²SCAN+U can choose the wrong magnetic order, or give one to a crystal that really has none."], "caution": "Some of these results are doubtful; see the notes after them.", "structure": {"cell": {"a": 4.953}, "sites": [["In", "1a", 0, 0, 0], ["Cr", "1b", 0.5, 0.5, 0.5], ["Cl", "3c", 0, 0.5, 0.5]], "relaxed_in": "r²SCAN+U (U = 1 eV on Cr)", "before_relaxation": {"source": "a calculated one from the Alexandria database", "space_group": "Pm-3m", "cell": {"a": 4.97}, "sites": [["In", "1a", 0, 0, 0], ["Cr", "1b", 0.5, 0.5, 0.5], ["Cl", "3c", 0, 0.5, 0.5]]}}, "values": {"formation_energy_eV_per_atom": -1.168, "energy_above_hull_meV_per_atom": 30, "band_gap_eV": 0.0, "states_at_fermi_level_per_eV_per_atom": 0.17, "unenhanced_sommerfeld_coefficient_mJ_per_K2_per_mol_of_atoms": 0.4, "density_g_per_cm3": 3.73, "volume_Å3_per_atom": 24.31, "magnetic_order": "ferromagnetic", "kind_of_order_is_decided_in_this_method": true, "net_moment_μB_per_formula_unit": 4.0, "dimensions_of_bonding": 3, "is_polar": false, "nearest_neighbours_Å": {"Cr–Cl": 2.48, "In–Cl": 3.5}, "neighbours": {"In": "12 Cl at 3.50 Å [InCl₁₂ cuboctahedron]", "Cr": "6 Cl at 2.48 Å [CrCl₆ octahedron]", "Cl": "2 Cr at 2.48 Å (180° apart) and 4 In at 3.50 Å"}, "lowest_mixture_of_other_formulas": [{"formula": "CrCl2", "space_group": "Cmc2_1", "share_of_atoms": 0.6, "formation_energy_eV_per_atom": -1.352, "structure_is_by_analogy": true}, {"formula": "InCl", "space_group": "P2_13", "share_of_atoms": 0.4, "formation_energy_eV_per_atom": -0.968, "structure_is_from": "the Materials Project"}], "energy_above_that_mixture_meV_per_atom": 30}, "notes_on_the_results": {"notes": ["Through its 12 Cl, In shares faces with 6 In and 8 Cr, and corners with 12 In. Through its 6 Cl, Cr shares faces with 8 In, and corners with 6 Cr (Cr–Cl–Cr 180°).", "The CrCl₂ in the mixture lies 4 meV per atom below a measured form, which is in space group Pnnm (COD 2310476).", "The Cr ions lie on a symmetry axis and, by a rough count from the net moment, may have their d level partly filled, and no run started from a Jahn–Teller distortion that alternates from ion to ion. So r²SCAN+U could have missed a gap that needs such a distortion, or an order of the orbitals or charges.", "Occupations of the d shells' natural orbitals, out of 1 for each spin, with U = 1 eV on Cr: Cr, majority 0.99 × 3, 0.65 × 2 and minority 0.12 × 2, 0.04 × 3.", "The electrons with a U may settle in several states, and this is the lowest that a search found in this cell.", "The crystal comes out as a metal with its U, which suits insulators: a U favours moments, and an order of charges or orbitals that would open a gap can be missed."]}, "run_times": {"relaxation_and_ground_state": ["The learned potential PET-OMat, first guess at the structure, which DFT may not use (5 atoms): 8 s on 4 vCPUs (AMD EPYC).", "r²SCAN+U single point, 16 runs (spin-polarised): from 4 s (5 atoms, 5×5×5 k-mesh) to 16 s (10 atoms, 128 k-points, light settings) on 4 vCPUs, summing to 2.3 min.", "r²SCAN+U search for the lowest filling of the orbitals, 2 runs (5 atoms, 3×3×3 k-mesh, spin-polarised, light settings): 6 to 22 s each on 4 vCPUs (Intel Xeon).", "r²SCAN+U relaxation (5 atoms, 500 k-points, spin-polarised, 5 steps): 24 s on 4 vCPUs (Intel Xeon).", "r²SCAN+U relaxation, 5 runs (spin-polarised): from 8 s (5 atoms, 686 k-points, 4 steps) to 55 s (10 atoms, 192 k-points, 7 steps) on 16 vCPUs, summing to 2.2 min.", "r²SCAN+U single point (10 atoms, 128 k-points, spin-polarised, light settings): 12 s on 4 vCPUs (Intel Xeon).", "r²SCAN+U single point with band energies, 2 runs (5 atoms, 686 k-points, spin-polarised): 13 s (bands at 16 k-points) and 24 s (bands at 100 k-points) on 4 vCPUs (Intel Xeon).", "Together these used 52 vCPU-minutes."]}}